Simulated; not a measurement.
{"formula": "Zn2SnSiAs4", "space_group": "I-4", "property": "point defect", "of": {"defect": "C on As's site"}, "method": {"name": "DD-RSH-CAM supercell at one k-point, with the atoms held where r²SCAN left them after a search in PBEsol, and corrected for its size", "program": "VASP 6.6.1, with our DFT code for the band gap and the permittivities, and pydefect 0.10.1 for the correction", "known_error": "Four deep acceptors' levels were 0.4 to 1.2 eV deeper than measured."}, "notes": ["Charges from +1 to −1 were calculated, in a supercell of 48 atoms whose images lie 10.7 Å apart. There, at one mean-value k-point, away from Γ, VASP relaxed eight defect structures with PBEsol, and then, with r²SCAN, the best at each charge that the defect held. A relaxation stops, often at its first step in the second functional, once it is predicted to gain under 4 meV more in the first or 8 meV in the second, and that gain is counted. One that runs out of steps may have up to 50 meV left. The size correction (after Kumagai and Oba) uses a static permittivity of 14.0 to 14.2 by axis.", "Only the nearest neighbours are listed, so longer bonds may be left out.", "A shallow level's depth isn't the hybrid's own, since the model takes its mass and permittivity from the study in r²SCAN."], "caution": "Some of these results are doubtful; see the notes after them.", "values": {"host_band_gap_eV": 1.49, "stable_charges": [0, -1], "transition_levels": [{"charges": "0/-1", "above_valence_band_eV": 0.02, "below_conduction_band_eV": 1.47, "kind": "shallow acceptor"}]}, "structure": {"cell": {"a": 5.733, "c": 11.356}, "sites": [["Zn", "2a", 0, 0, 0], ["Zn", "2c", 0, 0.5, 0.25], ["Sn", "2b", 0, 0, 0.5], ["Si", "2d", 0, 0.5, 0.75], ["As", "8g", 0.2297, 0.2454, 0.8672]], "relaxed_in": "r²SCAN", "starting_structure": "a calculated one from the Open Quantum Materials Database"}, "ground_state": {"method": "r²SCAN", "program": "our DFT code", "energy_above_hull_meV_per_atom": 7, "magnetic_order": "none"}, "notes_on_the_results": {"notes": ["VASP then ran DD-RSH-CAM on two of the defect's structures and on the perfect cell, with the atoms held. Those are the states that were stable in r²SCAN or might become so, and the hybrid hasn't tested any other charge. The valence-band top is the perfect cell's highest level, moved by r²SCAN's step from its k-point to the true top, and the gap of 1.5 eV is DD-RSH-CAM's by our DFT code. These values leave out spin–orbit coupling, which narrows the ground state's gap by 0.10 eV. DD-RSH-CAM's share of exact exchange falls from 100% at short range to 8% at long range, which is the inverse of the crystal's electronic permittivity, and is half way between at 0.4 Å.", "As the Fermi level rises through the gap, the defect's charge goes from 0 to −1. (0/−1) is shallow: no deeper state of its hole was found, and a hydrogen-like model with a calculated band mass of 0.36 free-electron masses binds it by roughly 0.024 eV. No positive state was found to be stable in the gap.", "Counting from the valence-band top, the study from r²SCAN's energies, in HSE06's gap of 1.4 eV, has (0/−1) shallow, about 0.024 eV from the valence-band top by a hydrogen-like model.", "At a charge of −1, it has 1 Si at 1.86 Å, 2 Zn at 2.07 Å and 1 Sn at 2.21 Å, where As had 1 Si at 2.37 Å, 2 Zn at 2.45 to 2.48 Å and 1 Sn at 2.61 Å.", "In DD-RSH-CAM some of the charge is in a band at a charge of 0, so that state is left out.", "These further numbers aren't settled. A state at a charge of 0 isn't counted, since some of the charge is in a band. If it is counted, then by DD-RSH-CAM's own states, at 0 and −1, (0/−1) lies 0.13 eV above the valence-band top. The energy of so spread a hole depends on the cell. At its one k-point, the perfect crystal's highest filled level lies 0.16 eV below the valence-band top, and the hole gains up to 0.15 eV by exchange with itself.", "The remaining notes are on the crystal's structure and ground state.", "At its size, the gap in r²SCAN is typically 20 to 40% too narrow, by our tests, and can be under half the real one."]}, "run_times": {"this_property": ["Our DFT code, r²SCAN DFPT permittivity and Born charges with their ground state (8 atoms, 128 k-points, further k-points of its own for the field's response): 65 s on 16 vCPUs (AMD EPYC).", "Our DFT code, RPA@r²SCAN dielectric matrix at one q-point with its ground state (8 atoms, 4 k-points, 778 empty bands, 150 eV screening cutoff): 14 s on 16 vCPUs (AMD EPYC).", "Our DFT code, DD-RSH-CAM single point (8 atoms, 75 k-points): 53 s on 16 vCPUs (AMD EPYC).", "Our DFT code, DD-RSH-CAM's screened stand-in single point with band energies (8 atoms, 75 k-points, bands at 3 k-points): 75 s on 16 vCPUs (AMD EPYC).", "Our DFT code, r²SCAN single point (8 atoms, 4×4×4 k-mesh): 9 s on 4 vCPUs (AMD EPYC).", "Our DFT code, HSE06 single point with band energies (8 atoms, 75 k-points, bands at 3 k-points): 60 s on 16 vCPUs (AMD EPYC).", "Our DFT code, r²SCAN single point with band energies (8 atoms, 5×5×5 k-mesh, bands at 4 k-points): 12 s on 4 vCPUs (AMD EPYC).", "Our DFT code, r²SCAN DFPT Γ-point phonons, permittivity and Born charges with their ground state (8 atoms, 128 k-points, further k-points of its own for the field's response): 63 s on 16 vCPUs (AMD EPYC).", "pydefect, finite-size charge corrections, 8 runs: 2 s each on 4 vCPUs (AMD EPYC), summing to 16 s.", "Its runs, timed or not, include those on the perfect crystal, and the semilocal search for the defect's structures."]}}